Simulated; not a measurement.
{"formula": "Zr2Pd2Au", "space_group": "Cmcm", "property": "electric field gradients and quadrupole couplings", "method": {"name": "r²SCAN", "program": "our DFT code", "known_error": "These runs use's own PAW data, which differ from the ground state's."}, "notes": ["The gradients are for atoms at rest. Vzz is the tensor's principal value of largest size. A coupling is the size of eQVzz/h, for the isotope's tabulated quadrupole moment Q (Stone, IAEA, INDC(NDS)-0833, 2021).", "Spin–orbit coupling is left out, which can move the gradients at and beside Au. In our tests it moved some heavy elements' by next to nothing, and Bi's in Bi₂Se₃ by over half."], "caution": "Some of these results are doubtful; see the notes after them.", "structure": {"cell": {"a": 14.987, "b": 4.981, "c": 4.907}, "sites": [["Zr", "8g", 0.1133, 0.2353, 0.25], ["Pd", "8g", 0.1982, 0.7271, 0.25], ["Au", "4c", 0, 0.7049, 0.25]], "relaxed_in": "r²SCAN", "starting_structure": "a calculated one, made by putting other elements into a structure from the Materials Project or the Crystallography Open Database and relaxing it with the learned potential PET-OMat"}, "values": {"sites": {"Zr": {"Vzz_1e21_V_per_m2": -2.81, "asymmetry": 0.87, "isotope": "91Zr", "quadrupole_coupling_size_MHz": 12.0, "highest_NQR_line_MHz": 3.23}, "Pd": {"Vzz_1e21_V_per_m2": -3.87, "asymmetry": 0.21, "isotope": "105Pd", "quadrupole_coupling_size_MHz": 61.8, "highest_NQR_line_MHz": 18.4}, "Au": {"Vzz_1e21_V_per_m2": -10.7, "asymmetry": 0.06, "Vzz_axis": "along a (towards a neighbouring Pd)", "isotope": "197Au", "quadrupole_coupling_size_MHz": 142, "highest_NQR_line_MHz": 70.9}}}, "ground_state": {"method": "r²SCAN", "program": "our DFT code", "energy_above_hull_meV_per_atom": 37, "magnetic_order": "none"}, "notes_on_the_results": {"notes": ["By Löwdin's projections in our DFT code, Au's d orbitals hold 9.53 electrons, and dxy + dx²−y² − (dxz + dyz)/2 − dz² is −0.02, with z along the axis of Vzz. These counts move charge from anions to cations, so they compare only between sites with like neighbours, and to about 0.03 electron. A positive imbalance makes Vzz more positive, but uneven p orbitals, which aren't counted, often outweigh it.", "The gradient at Pd is what is left of large parts that cancel. In our repeats of gradients over 0.3 × 10²¹ V/m² that passed our other checks, our DFT code's and VASP's sizes differed by over a quarter at 3 of 36 sites of Pd.", "The gradient at Au is less sure than the known error says. Those of linear gold(I) were 11 to 38% too small, and those of square-planar gold(III) up to 1.9 mm/s off, most of all where the measured one is near zero.", "At Zr and Pd, a coarser mesh of k-points may change the gradient by up to a quarter, or by 0.04 × 10²¹ V/m² where it is small.", "Where the asymmetry is near 1, Vzz's sign and axis say little."]}, "run_times": {"this_property": ["Our DFT code, r²SCAN single point with electric field gradients (10 atoms, 2,112 k-points): 7.5 min on 4 vCPUs (Intel Xeon).", "Our DFT code, r²SCAN single point with electric field gradients on a coarser k-mesh as a check (10 atoms, 972 k-points): 1.8 min on 4 vCPUs (Intel Xeon).", "Our DFT code, r²SCAN single point (10 atoms, 480 k-points): 46 s on 4 vCPUs (AMD EPYC).", "Together these used 40 vCPU-minutes."]}}